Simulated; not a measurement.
{"formula": "MgCu3", "space_group": "P6_3/mmc", "property": "optical response and colour of a metal", "method": {"name": "r²SCAN", "program": "dft", "known_error": "In our tests on 21 metals, its reflectance near 633 nm missed the measured one by 4 percentage points in the median, but by 19 to 28 in copper, TiN and AuAl₂, and in an earlier test by 38 in VN."}, "notes": ["The spectrum is that of independent particles, without local fields or spin–orbit coupling. The free electrons' damping isn't calculated, but taken as 0.1 eV. The transitions between bands are smeared by 0.1 eV, and their lifetimes, which would smooth peaks and dips, are left out.", "A reflectance is a flat surface's at normal incidence, and the colour is that of its mirror reflection in daylight. They and ε are means over polarisations. The film is free-standing and has that mean ε, and the sunlight is AM1.5G. The sphere is far smaller than the wavelength, and a value for a range is a mean over photon energy.", "r²SCAN puts the filled d bands of Cu too high, so any transitions from them begin too low, in a true metal by some tenths of an eV.", "The lowest plasmon is taken as the first energy at which ε₁ rises through zero with an ε₂ under 2, or under 5 if that zero is sharp. The strongest peak of energy loss can lie far higher. Over 8 eV ε₁ often grazes zero, so the plasmon can be many eV wide, and another zero could have counted. Its energy hasn't been tested against measurement."], "structure": {"cell": {"a": 5.291, "c": 4.284}, "sites": [["Mg", "2c", "1/3", "2/3", 0.25], ["Cu", "6h", 0.8402, 0.6804, 0.25]], "relaxed_in": "r²SCAN", "starting_structure": "a calculated one from the Alexandria database"}, "values": {"unscreened_plasma_energy_of_free_electrons_eV": 7.81, "least_unscreened_plasma_energy_over_polarisations_eV": 7.32, "polarisation_of_plasmon_and_onset": "along c", "lowest_plasmon_eV": 11.42, "interband_onset_eV": null, "reflectance_percent": {"450 nm": 65, "550 nm": 76, "633 nm": 85, "650 nm": 87}, "permittivity_at_633_nm": {"ε1": -18, "ε2": 6.8}, "interband_ε2": {"0.5 eV": 35, "0.75 eV": 24, "1 eV": 39, "1.25 eV": 26, "1.5 eV": 11, "2 eV": 6.0, "3 eV": 6.1, "5 eV": 4.9}, "plasmonic_quality_−ε1/ε2_at_633_nm": 2.6, "colour_CIELAB": {"L*": 90, "a*": 2, "b*": 9, "C*": 10}, "sunlight_absorbed_by_an_opaque_piece_percent": 18, "daylight_through_a_10_nm_film_percent": 39, "width_of_hyperbolic_range_eV": 0.0, "absorption_of_a_small_sphere_in_water_um2_per_um3": {"400 to 700 nm": 24, "700 to 1350 nm": 1.4}, "mean_interband_ε2_from_800_to_2500_nm": 27}, "ground_state": {"method": "r²SCAN", "program": "dft", "energy_above_hull_meV_per_atom": 57, "magnetic_order": "none"}, "notes_on_the_results": {"notes": ["The free electrons' plasma energy is 7.81 eV (7.3 across c and 8.7 along c). The plasmon is given for light polarised along c, where the crystal conducts best. That polarisation's ε₁ first rises through zero at 3.95 eV, but with an ε₂ of 5.6 that is too damped to count as a plasmon. The lowest zero that is sharp, or has little loss, is the plasmon at 11.42 eV.", "Up to 8 eV, the mean ε₂ of the transitions between bands has local peaks of 41 at 1.0 eV and 6.6 at 4.4 eV. For light polarised along c, the ε₂ of the transitions between bands is already over 1 at 0.3 eV, the lowest energy that is looked at, so no onset is given. A clear window, in which it stays under 1 just above the plasmon, is looked for only where the plasmon lies under 5 eV.", "The absorption of a small sphere of it in water has no strong, clear peak between 0.5 and 5 eV, but rises to 109 μm² per μm³ by 5 eV. The sphere's plasmon needs ε₁ near −3.5 and a small ε₂.", "From 3.96 eV to 4.15 eV, ε₁ is negative for one polarisation and positive for another. But to count as hyperbolic it has to be larger in size than ε₂ in both, and no such range is 0.05 eV wide. Within that stretch it comes nearest at 4.04 eV, where ε is −3.1 + 5.6i across c and 0.63 + 6.6i along c."]}, "run_times": {"this_property": ["r²SCAN single point with independent-particle optics (8 atoms, 640 k-points, 102 bands, k·p interpolation between the k-points): 63 s on 4 vCPUs (AMD EPYC)."]}}